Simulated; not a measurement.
{"formula": "BeZnGe2As4", "space_group": "I-4", "property": "Bader charges", "method": {"name": "r²SCAN, with Bader's analysis of the density", "program": "our DFT code", "known_error": "In our tests on over 100 crystals, our DFT code's and VASP's mean charges of an element differed by 0.01 e in the median, and by about 0.3 e at most, in perchlorates, where our DFT code's match a calculation with all the electrons."}, "notes": ["A Bader charge is not an oxidation state: in a salt it's usually smaller, and in an alloy it also counts how the atoms share the space.", "Our own script averages the atoms' charges, and gives any maximum of the density on a bond between two like atoms of a non-metal or metalloid to those atoms."], "values": {"mean_charges_e": {"Be": 1.57, "Zn": 0.56, "Ge": 0.52, "As": -0.79}, "mean_basin_volumes_Å3": {"Be": 2.8, "Zn": 15.5, "Ge": 19.0, "As": 28.2}}, "structure": {"cell": {"a": 5.53, "c": 11.049}, "sites": [["Be", "2a", 0, 0, 0], ["Zn", "2c", 0, 0.5, 0.25], ["Ge", "2b", 0, 0, 0.5], ["Ge", "2d", 0, 0.5, 0.75], ["As", "8g", 0.2363, 0.2369, 0.12]], "relaxed_in": "r²SCAN", "starting_structure": "a calculated one from the Open Quantum Materials Database"}, "ground_state": {"method": "r²SCAN", "program": "our DFT code", "energy_above_hull_meV_per_atom": 9, "magnetic_order": "none"}, "notes_on_the_results": {"notes": ["The remaining notes are on the crystal's structure and ground state.", "At its size, the gap in r²SCAN is typically 20 to 40% too narrow, by our tests, and can be under half the real one."]}, "run_times": {"this_property": ["Our DFT code, r²SCAN single point with Bader charges (8 atoms, 245 k-points): 30 s on 4 vCPUs (Intel Xeon)."]}}